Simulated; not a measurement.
{"film": "amorphous In–Ga–Zn oxide (In:Ga:Zn = 3:1:2)", "defect": "one H in an oxygen vacancy", "series": "Single H atoms in oxygen vacancies in amorphous In–Ga–Zn oxide (In:Ga:Zn = 3:1:2), from site to site", "method": "Plane-wave PAW DFT in our DFT code, at the one k-point (¼, ¼, ¼) and at the film's own fixed lattice. r²SCAN found the structures, with the middle of a smooth cutoff at 330 eV in the searches and then at 540 eV. HSE06, DD-PBE0 and HISS are single points at those structures, at 510 eV. DD-PBE0 has 1/ε∞ = 0.26 of exact exchange, by the film's calculated ε∞, and HISS is a double range-separated hybrid. An even number of electrons was relaxed without spin, and then tested for a lower magnetic state in r²SCAN, but in the hybrids only at saddles with a narrow gap. \"HSE06, relaxed\" is no single point, but has each structure converged again in HSE06. At each charge DFT relaxed starting structures about the site, and for a full shell that stayed there a learned potential proposed more. The lowest form at the site was taken, which needn't be the lowest in the cell. Where hops were searched, it then settled, step by step, into any lower minimum that it reaches with its electrons kept, either over less than 0.2 eV or, if that minimum is no hop away, by a way no higher than its lowest hop. Values are for the settled form unless they say otherwise. Only forms with the H on metal were searched, and a hydroxyl beside trapped electrons may lie lower. Further electrons count as the defect's if a metal within 4.2 Å of the H has a good share of them, so their trap may be a new bond beside it. Some starts at −1 moved metals or an O by 1 to 3 Å to make room for one, and how fast such a form arises is unknown. The learned potential followed up only the first round of those starts, and only where that gave a new or lower form. A formation energy has the Fermi level at the conduction edge, counts O from ½O₂ and H from ½H₂ at rest, and has Kumagai and Oba's correction for a charge's images. A level (q/q′) is the Fermi level at which those charges tie. Levels are counted from the same method's conduction edge in the perfect cell, with its atoms at rest, so a negative one is in the gap and a positive one in the band. That edge is at Γ, from a 2×2×2 mesh. Electrons that spread over more than a quarter of the atoms are the band's, and give no value. Atoms' shares and charges, lengths and harmonic wavenumbers are r²SCAN's. A free energy adds the ideal gas and three modes for each atom that comes or goes, and no other change in the film's vibrations or edges. To see whether the glass itself had relaxed, each full shell's form was undone, with any missing O put back in the best of up to 25 holes. A form one hop away wasn't, and may include such a gain. It's the end of one of the lowest few hops, and others may end lower. In, Ga and Zn count as bonded to O within 2.65, 2.35 and 2.5 Å, and to H within 2.45, 2.2 and 2.25. A bond to O is broken or made if it passes that by 0.15 Å on both sides. Coordinates are in Å from the O, the vacant site, the H or the middle of two H.", "film's_making": "The film is modelled by 7 cubic, periodic and stoichiometric cells of 168 atoms, with no surface and no hydrogen of their own. A learned potential cooled each from a melt, at 10 K/ps from 1,900 to 700 K, at no pressure. 1 more of this film's cells was dropped for beginning to crystallise. r²SCAN relaxed the cells to zero pressure, though a cube keeps a shear stress of about 1 GPa, and aged them: it put a vacancy (neutral, and +2) or a proton at each O, or a hydride beside each metal atom, relaxed, undid that and relaxed again, and kept any form that was over 0.04 eV lower with no O–O or metal–metal bond. A wider search can still find lower ones. A sputtered or ALD film isn't made so, and its structure may differ.", "known_errors": "At 34 sites r²SCAN's search was repeated with twice the effort and another seed. Of their 60 forms, 49 kept their energy within 0.05 eV. Seven came out lower, by up to 0.4 eV (about 30% of r²SCAN's gap), and four higher, by up to 0.75. Forms in five compositions were relaxed again in cells eight times as large, in r²SCAN at the lower cutoff and with no new search. Some bare vacancies then gave their electrons to the band, and fell by 0.4 to 1.5 eV (30% of r²SCAN's gap or more), so the small cell can hold forms that a film wouldn't. They were all three neutral ones whose filled level lay within 0.3 eV of the conduction edge, three of 13 from there to 0.7, and seven of nine at +1 within 0.6, but none of 13 deeper forms. With electrons kept at the defect, 39 levels moved by 0.05 eV (root mean square; 4% of that gap), and 81 formation energies by 0.06, but 20 others, in which more than five atoms move over 0.5 Å, by 0.18 (15%). At the same structures, 16 r²SCAN levels differed in VASP by 0.04 eV, and 40 formation energies by 0.07 (root mean squares; 3 and 5% of the gap). From each method's conduction edge, 29 levels lay on average 0.57 eV higher in r²SCAN than in the RPA with G₀W₀'s edge, and 0.40 higher in HSE06 (19 and 14% of G₀W₀'s gap). DD-PBE0's and HISS's differed from the RPA's by 2 and 5% of it (root mean squares), though their gaps are 17% wider. Those tests were made before starts that rearrange the film were added at −1. With about twice the starts, that form's energy then stayed within 0.05 eV at 11 of 16 sites, fell at two, by up to 0.7 eV (about half of r²SCAN's gap), and rose at three, by up to 0.5. In cells eight times as large, 20 forms with two electrons trapped beside one H were relaxed again too. Five of the nine whose filled level lay over r²SCAN's conduction edge or within 0.3 eV of it gave them to the band, but none of 11 deeper ones. With their electrons kept, their levels moved by 0.05 eV (root mean square; 3% of r²SCAN's gap). ", "lab_check": "We found no measured thermodynamic level or formation energy of this defect in an amorphous film, so those and their trends with composition are unchecked. In crystalline ZnO, r²SCAN makes H on an O site a shallow donor, as is observed. Five of hydrogen's harmonic wavenumbers in crystalline ZnO and In₂O₃ were 5.3% from measured ones in r²SCAN (root mean square, with the stretches' anharmonicity taken out), which just misses our bar of 5%. This defect's two were 8% low and 5% high. HSE06's gap of amorphous InGaZnO₄ is 21% under measured ones, and DD-PBE0's and HISS's are 8 to 9% over.", "cell": {"atoms": "In36 Ga12 Zn24 O96", "side_Å": 12.97, "film's_density_g/cm³": 6.19}, "site": "cell 1, site 99 (In3Zn), an O that was chosen at random, apart from its cell's others", "that_O_in_the_perfect_film": {"its_metals_(and_how_many_O_each_has)": "Zn at 1.92 Å (4 O), In at 2.12 Å (5 O), In at 2.20 Å (6 O), In at 2.28 Å (5 O)", "Bader_charge_e": -1.29, "electron's_potential_energy_over_the_mean_at_O_eV": 0.34, "atoms_within_3.5_Å_xyz": "O 0.00 0.00 0.00; Zn 0.20 -1.31 -1.38; In -1.68 1.26 0.30; In 1.54 1.56 0.19; In -0.14 -0.93 2.08; O -0.16 2.49 0.99; O 0.20 -2.66 0.91; O 1.66 0.06 2.30; O -2.13 -0.12 1.97; O -1.97 1.39 -1.82; O 3.01 0.12 -0.24; O -1.61 -2.15 -1.57; O 0.39 -0.45 -3.18; O 1.30 2.45 -1.90; O 1.87 -2.44 -1.40"}, "cell's_gap_eV": {"r²SCAN": 0.98, "HSE06": 2.08, "DD-PBE0": 2.86, "HISS": 2.97, "HSE06, relaxed": 2.13}, "calculated_static_permittivity_in_the_correction": 13.9, "charges": [{"charge": "+1", "starting_structures": "24", "hydrogen_is": "H on metal", "hydrogen": [{"nearest_O_Å": 2.578, "its_metals": "Zn at 1.66 Å (3 O), In at 2.02 Å (4 O)", "Bader_charge_e": -0.48}], "from_the_chosen_site_Å": 0.28, "film's_change": {"furthest_move": "O by 0.62 Å", "move_over_0.5_Å": "1 O", "bonds_made": "2 In–O"}, "atoms_within_3.5_Å_xyz": "H 0.00 0.00 0.00; Zn 0.28 -1.25 -1.05; In -1.56 1.16 0.55; O 0.02 2.18 1.37; In 1.84 1.89 0.36; O -1.84 1.37 -1.54; O 0.28 -2.48 1.18; In -0.08 -0.94 2.62; O -1.49 -2.14 -1.25; O 0.50 -0.46 -2.89; O -2.00 -0.18 2.20; O 3.02 0.16 0.03; O 1.73 0.00 2.57; O 1.93 -2.42 -1.09; O 1.42 2.44 -1.77; In -0.16 1.67 -2.98", "H's_wavenumbers_cm⁻¹": [1526, 773, 596], "formation_energy_eV": {"r²SCAN": 2.49, "HSE06": 2.45, "DD-PBE0": 2.8, "HISS": 3.01, "HSE06, relaxed": 2.48}, "of_which_the_images'_correction_in_r²SCAN_eV": 0.09, "a_lower_form_one_hop_away": {"hop": "H moves among the metals", "barrier_in_r²SCAN_eV": 1.73, "formation_energy_eV": {"r²SCAN": 2.23, "HSE06": 2.17, "DD-PBE0": 2.52, "HISS": 2.71, "HSE06, relaxed": 2.19}}, "to_add_for_a_free_energy_eV": {"for its H, against 0.05 bar of H₂": {"250 °C": 0.41}, "note": "Those two gases can't be in equilibrium together. In H₂, water sets a far lower potential for O, which wasn't calculated."}}, {"charge": "0", "starting_structures": "4, of which 3 gave electrons to the conduction band", "hydrogen_is": "H on metal", "hydrogen": [{"nearest_O_Å": 2.713, "its_metals": "Zn at 1.71 Å (4 O), In at 2.08 Å (3 O)", "Bader_charge_e": -0.43}], "trapped_electrons": {"of_the_highest_filled_level": "In with 3 O has 23% (and gains 0.57 e), In with 6 O has 6% (and gains 0.13 e)", "closest_of_those_metals": "In–In at 3.15 Å, against 3.24 in the perfect film"}, "from_the_chosen_site_Å": 0.42, "film's_change": {"furthest_move": "O by 2.45 Å", "move_over_0.5_Å": "7 O, 1 Zn and 2 In", "bonds_broken": "4 In–O and 2 Zn–O", "bonds_made": "4 In–O and 4 Zn–O"}, "trapped_electrons'_Kohn–Sham_level_eV": {"r²SCAN": 0.04, "HSE06": -0.46, "DD-PBE0": -1.17, "HISS": -0.98, "HSE06, relaxed": -0.54}, "formation_energy_eV": {"r²SCAN": 4.96, "HSE06": 4.74, "DD-PBE0": 4.76, "HISS": 5.0, "HSE06, relaxed": 4.72}}, {"charge": "−1", "starting_structures": "104, of which 91 gave electrons to the conduction band and 1 went to another place or bonding", "hydrogen_is": "H on metal", "hydrogen": [{"nearest_O_Å": 2.639, "its_metals": "Zn at 1.61 Å (3 O), In at 2.31 Å (4 O)", "Bader_charge_e": -0.49}], "trapped_electrons": {"of_the_highest_filled_level": "In with 3 O has 20% (and gains 0.76 e), In with 5 O has 11% (and gains 0.39 e)", "closest_of_those_metals": "In–In at 2.83 Å, against 3.24 in the perfect film"}, "from_the_chosen_site_Å": 0.5, "film's_change": {"furthest_move": "O by 2.57 Å", "move_over_0.5_Å": "4 O, 1 Zn and 3 In", "bonds_broken": "4 In–O and 3 Zn–O", "bonds_made": "3 In–O and 2 Zn–O"}, "atoms_within_3.5_Å_xyz": "H 0.00 0.00 0.00; Zn 0.29 -0.87 -1.32; In 0.03 -0.64 2.22; In -0.97 2.29 0.28; O 0.30 -2.38 1.10; O -1.50 -1.71 -1.73; O 1.74 0.54 2.24; In 1.86 2.18 0.38; O -1.65 1.76 -1.69; O -1.80 0.23 2.42; O 2.02 -1.94 -1.23; O 0.58 -0.01 -3.10; O 3.23 0.64 -0.10; In -2.54 -0.03 -2.29; Ga 1.98 -2.82 0.47", "H's_wavenumbers_cm⁻¹": [1553, 730, 515], "trapped_electrons'_Kohn–Sham_level_eV": {"r²SCAN": -0.19, "HSE06": -0.79, "DD-PBE0": -1.52, "HISS": -1.33, "HSE06, relaxed": -0.86}, "formation_energy_eV": {"r²SCAN": 5.17, "HSE06": 4.67, "DD-PBE0": 4.34, "HISS": 4.48, "HSE06, relaxed": 4.63}, "of_which_the_images'_correction_in_r²SCAN_eV": 0.06, "to_add_for_a_free_energy_eV": {"note": "Those two gases can't be in equilibrium together. In H₂, water sets a far lower potential for O, which wasn't calculated."}}], "level_(+1/−1)_from_the_conduction_edge_eV": {"r²SCAN": 1.34, "HSE06": 1.11, "DD-PBE0": 0.77, "HISS": 0.74, "HSE06, relaxed": 1.07}, "that_level_with_the_lower_forms_one_hop_away_eV": {"r²SCAN": 1.47, "HSE06": 1.25, "DD-PBE0": 0.91, "HISS": 0.89, "HSE06, relaxed": 1.22}, "stable_charge_at_the_conduction_edge,_before_any_hop": {"r²SCAN": "+1", "HSE06": "+1", "DD-PBE0": "+1", "HISS": "+1", "HSE06, relaxed": "+1"}, "those_methods_agree_on_it": true, "formation_energy_of_this_site's_vacancy_with_no_H,_before_any_settling_elsewhere,_by_charge_eV": {"+2": {"r²SCAN": 2.14, "HSE06": 2.18, "DD-PBE0": 2.88, "HISS": 3.08, "HSE06, relaxed": 2.23}}, "energy_of_filling_it_from_H₂,_for_each_H,_with_electrons_at_the_conduction_edge_eV": {"from charge +2 to +1": {"r²SCAN": 0.35, "HSE06": 0.27, "DD-PBE0": -0.08, "HISS": -0.07, "HSE06, relaxed": 0.25}}, "notes": ["At charge 0, in r²SCAN, HSE06 and relaxed HSE06, the highest filled level lies over the conduction edge or within 0.6 eV of it, so in a larger cell the band may take its electrons.", "At charge −1, in r²SCAN, the highest filled level lies over the conduction edge or within 0.3 eV of it, so in a larger cell the band may take its electrons.", "At charge −1, the film doesn't go back once the defect is undone, but in r²SCAN stays 0.63 eV over where it began."], "note_on_the_runs": "A run of rough relaxations has up to four, with the time of all and the steps of the longest.", "run_times": ["rough r²SCAN relaxations of a search, in our DFT code, 12 runs (168 atoms): 90 to 323 s each on 8 vCPUs (AMD EPYC).", "relaxations with a learned potential, and not DFT (168 atoms): 9 s on one shared H100.", "rough r²SCAN relaxations of a search, in our DFT code, 35 runs (168 atoms): 169 to 1,788 s each on 4 vCPUs (AMD EPYC, AMD EPYC 9755, Intel Xeon).", "r²SCAN relaxation and single point, in our DFT code, 4 runs (168 atoms): 270 to 636 s each on 8 vCPUs (AMD EPYC, AMD EPYC 9755).", "single points in HSE06, DD-PBE0, HISS, with the search for lower states, in our DFT code, 2 runs (168 atoms): 37 to 40 s each on one H200.", "HSE06 relaxation and single point, in our DFT code, 2 runs (168 atoms): 23 to 26 s each on one H200.", "r²SCAN force constants by finite differences, in our DFT code, 3 runs (168 atoms): 232 to 334 s each on 8 vCPUs (AMD EPYC, AMD EPYC 9755).", "single points in HSE06, DD-PBE0, HISS, with the search for lower states, in our DFT code, 2 runs (168 atoms): 51 to 152 s each on one H100.", "HSE06 relaxation and single point, in our DFT code, 2 runs (168 atoms): 28 to 78 s each on one H100.", "the molecule O₂ in each method, in our DFT code (2 atoms): 46 s on one H200.", "the molecule H₂ in each method, in our DFT code (2 atoms): 46 s on one H200.", "rough r²SCAN relaxations of a search, in our DFT code (168 atoms): 13 s on one H200.", "r²SCAN relaxation and single point, in our DFT code (168 atoms): 13 s on one H200.", "single points in r²SCAN, HSE06, DD-PBE0, HISS, with the search for lower states, in our DFT code (168 atoms): 118 s on one H200.", "single points in HSE06, with the search for lower states, in our DFT code (168 atoms): 37 s on one H200."]}